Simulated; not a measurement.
{"formula": "Sr2Rh4SnBi3", "space_group": "P-4m2", "property": "orbital make-up of the electronic states", "method": {"name": "r²SCAN, with Löwdin's projections of the states", "program": "our DFT code", "known_error": "In our tests on 61 crystals, our DFT code and VASP agreed within 0.05 eV on a centre and 1 point on a share nine times in ten, but another choice of orbitals often changes a share by 10 to 60% of itself, and typically moves a centre by 0.1 eV, or by 0.3 for an early metal's d and 0.7 for a metal's p."}, "notes": ["Our DFT code projects the states on free atoms' orbitals, made orthogonal by Löwdin's method, and our own script averages over energy, so counts and shares are approximate.", "A shell's centre is the mean energy of the middle 80% of its filled states, over all its element's atoms, and its marks are the means around their 10% and 90% points. Its count includes its share of the bonds, so a formally empty shell has one too.", "Energies are from the Fermi level, and states are counted down to −12 eV, or −17 for Sn 5s, Sn 5p, Bi 6s and Bi 6p. A shell may have gaps between its marks, so its centre is a mean and needn't be a level. Weight in a distant band can pull a mark far out, and the centre too.", "Densities of states are of both spins, and are converged to about 5%, except beside narrow peaks and in dips. Those at the Fermi level are averaged over about 0.1 eV, so beside a steep edge they take in its tail.", "The rest of the states lies in shells that aren't named, such as most elements' outer s, or in no orbital, as between the atoms. Most metals' empty p shells aren't projected on, so their neighbours' counts and shares take in part of that weight.", "The empty d shell of Sr is projected on for the shares, and not for the counts.", "The d shell of Sr is wide enough to take in part of the neighbours' states, so its weight at the Fermi level can be too high.", "These states are calculated without spin–orbit coupling, which would split Bi 6p and Sn 5p.", "The remaining notes are on the crystal's structure and ground state.", "The magnetic orders were compared without spin–orbit coupling, which is strong on Rh, and can change which is lowest."], "caution": "The crystal's structure or ground state is in some doubt; see the notes after the results.", "values": {"filled_shells": {"Rh 4d": {"electrons_per_atom": 8.6, "centre_eV": -2.27, "lower_mark_eV": -4.0, "upper_mark_eV": -1.0}, "Sn 5s": {"electrons_per_atom": 1.5, "centre_eV": -7.68, "lower_mark_eV": -8.9, "upper_mark_eV": -3.0}, "Sn 5p": {"electrons_per_atom": 2.8, "centre_eV": -2.98, "lower_mark_eV": -6.3, "upper_mark_eV": -0.5}, "Bi 6s": {"electrons_per_atom": 1.7, "centre_eV": -11.61, "lower_mark_eV": -12.1, "upper_mark_eV": -7.6}, "Bi 6p": {"electrons_per_atom": 3.5, "centre_eV": -3.48, "lower_mark_eV": -5.0, "upper_mark_eV": -0.7}}, "states_at_the_fermi_level_per_eV_per_atom": 0.55, "mean_states_per_eV_per_atom_in_ranges_from_the_fermi_level": {"−1.5 to 0 eV": 0.66, "−0.3 to 0 eV": 0.66, "0 to 0.3 eV": 0.56, "0 to 1.5 eV": 0.47}, "shares_at_the_fermi_level_percent": {"Rh 4d": 47, "Bi 6p": 22, "Sr 4d": 15, "Sn 5p": 8, "Bi 6s": 2, "Sn 5s": 1, "the rest": 6}, "states_at_the_fermi_level_per_eV_per_atom_of_its_element": {"Sr 4d": 0.4, "Rh 4d": 0.63, "Sn 5s": 0.038, "Sn 5p": 0.42, "Bi 6s": 0.035, "Bi 6p": 0.4}}, "structure": {"cell": {"a": 4.638, "c": 10.94}, "sites": [["Sr", "2g", 0, 0.5, 0.2487], ["Rh", "1a", 0, 0, 0], ["Rh", "1b", 0.5, 0.5, 0], ["Rh", "2g", 0, 0.5, 0.6247], ["Sn", "1c", 0.5, 0.5, 0.5], ["Bi", "1d", 0, 0, 0.5], ["Bi", "2g", 0, 0.5, 0.8708]], "relaxed_in": "r²SCAN", "starting_structure": "a calculated one from the Alexandria database"}, "ground_state": {"method": "r²SCAN", "program": "our DFT code", "energy_above_hull_meV_per_atom": 43, "magnetic_order": "ferromagnetic", "kind_of_order_is_decided_in_this_method": false}, "notes_on_the_results": {"notes": ["Within 1.5 eV of the Fermi level the density of states, per eV and atom and averaged over about 0.1 eV, is highest (1.19) at the lower end of that range. Within 1.5 eV of the Fermi level it is lowest (0.28) at +1.25 eV.", "The remaining notes are on the crystal's structure and ground state.", "The magnetic order is undecided, since the lowest states are too close to rank with confidence. DFT often gives a metal weak moments that the real one lacks, so this one's may not be real."]}, "run_times": {"this_property": ["Our DFT code, r²SCAN single point with density of states, 2 runs (10 atoms, 256 k-points, 1,176-point k-mesh for the density of states, spin-polarised): 91 to 97 s each on 16 vCPUs (AMD EPYC).", "Of these, the runs added for the analysis of the shells (methods run: r²SCAN) used 26 vCPU-minutes.", "Of these, the runs added for the analysis of the Fermi level (methods run: r²SCAN) used 24 vCPU-minutes.", "A calculation may also rest on runs that weren't added for it."]}}